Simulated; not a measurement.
{"formula": "LiUBr6", "space_group": "C2", "property": "magnetic ground state among collinear orders", "method": {"name": "r²SCAN+rVV10", "program": "dft", "known_error": "On compounds of Ce, Yb and the actinides in our tests, it told rightly whether a magnet has a net moment or is an antiferromagnet in 29 of 41, and gave moments to 30 of 43 that have no magnetic order. Its competing phases and elements may have used any of our builds. Put on one zero, their energies agreed within 0.13 meV per atom in nine of ten, but about one magnetic run in fifty ended in another state."}, "notes": ["The moments are spins alone, and a site's is that within a sphere whose radius is about 0.4 of its atom's shortest bond.", "A label such as Br1 counts that element's sites, in the structure's order.", "The values with spin–orbit coupling rest on a further run, with no atom moved and the spins started along c. All the others leave it out. A small change in an actinide's spin doesn't show that the coupling matters little.", "A partly filled 5f shell has several states in r²SCAN, and a calculation can end in one that is up to 0.1 eV per atom above the lowest, with another gap and another ranking of the magnetic orders.", "The moments on uranium are the spins alone, without the orbital moment, which opposes the spin and is usually as large or larger. The real moments on uranium, and their order, may be quite different, or they may vanish.", "r²SCAN puts the filled 5f levels of uranium too high and the empty ones too low, so the real gap may be much wider than r²SCAN's, as it was by 1.5 to 2 eV in our tests of three dioxides.", "With spin–orbit coupling a gap in r²SCAN+rVV10 is usually too narrow, so it needn't be nearer the real one than the gap without."], "caution": "Some of these results are doubtful; see the notes after them.", "structure": {"cell": {"a": 6.77, "b": 11.609, "c": 6.723, "beta": 110.14}, "sites": [["Li", "2a", 0, 0, 0], ["U", "2b", 0, 0.1581, 0.5], ["Br", "4c", 0.2371, 0.993, 0.7551], ["Br", "4c", 0.2433, 0.319, 0.7506], ["Br", "4c", 0.2477, 0.1538, 0.2618]], "relaxed_in": "r²SCAN+rVV10", "starting_structure": "a calculated one, made by putting other elements into a structure from the Materials Project or the Crystallography Open Database and relaxing it with the learned potential PET-OMat"}, "values": {"magnetic_order": "antiferromagnetic", "kind_of_order_is_decided_in_this_method": true, "net_moment_μB_per_formula_unit": 0.0, "site_moments_μB": {"U": [1.2, -1.2], "Br1": [0.04, -0.04], "Br2": [0.04, -0.04], "Br3": [0.04, -0.04]}, "with_spin_orbit": {"sizes_of_spin_moments_μB": {"U": 1.09}}, "without_it_on_the_same_k_points": {"sizes_of_spin_moments_μB": {"U": 1.2}}, "list_of_orders": [{"order": "the ground state's order (spins opposed in 1/3 of the U–U pairs at 6.72 Å and none at 6.77 Å)", "energy_meV_per_magnetic_atom": -0.7}, {"order": "spins opposed in all of the U–U pairs at 6.72 Å and none at 6.77 Å", "energy_meV_per_magnetic_atom": -0.6}, {"order": "spins opposed in 1/3 of the U–U pairs at 6.72 Å and all at 6.77 Å", "energy_meV_per_magnetic_atom": -0.6}, {"order": "spins opposed in 2/3 of the U–U pairs at 6.72 Å and none at 6.77 Å", "energy_meV_per_magnetic_atom": -0.4}, {"order": "parallel spins", "energy_meV_per_magnetic_atom": 0}]}, "ground_state": {"method": "r²SCAN+rVV10", "program": "dft", "energy_above_hull_meV_per_atom": 16}, "notes_on_the_results": {"notes": ["By their coarse meshes of k-points, the list's energies can be several meV off.", "The lowest orders that were compared lie within 1 meV per magnetic atom of each other, so in this method the crystal would order only below about 10 K, if at all, unless other pairs of spins couple more strongly.", "The crystal's relaxation moved far from the starting structure.", "The crystal's strongest bonds, judged by their lengths, formed chains before its relaxation, and now form a three-dimensional network.", "The crystal lies 16 meV per atom above another structure of this formula, one built by analogy with a form of BaUI₆, in space group C2/c.", "Spins are opposed in 1/3 of the U–U pairs at 6.72 Å and in none at 6.77 Å. The spins form alternating (001) layers, 6.3 Å apart. With its spins parallel, the net moment is 1.00 μB per formula unit, which counts the spin outside the spheres too.", "This is the lowest state found from 11 collinear starts. The list's distances and energies, per U, are from rougher runs with fewer k-points, on the structure relaxed from parallel spins. With the full k-points, and relaxed only where that promised a gain, this state lies 0.7 meV per U below parallel spins. Relaxing this order promised next to no gain, so its structure is the one to which the parallel start relaxed. The list leaves out further states, from −0.3 up."]}}